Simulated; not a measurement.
{"step": "SiF3* → SiF2* + F*", "face": "Ti₅Si₃(0001)", "about": "Part of a network of reactions for the thermal atomic layer deposition of Ti5Si3 on itself. The slab was cut from the crystal at rev-vdW-DF2's lattice (a = 7.444, c = 5.105 Å), and is 7.7 Å thick, with its lowest 53% of atoms held and Si and Ti outermost. In rev-vdW-DF2 it had the lowest surface energy of 13 endings of 3 low-index faces that aren't polar, each in its smallest cell, at chemical potentials midway between those of the film's equilibria with its two neighbouring solids. It's a magnet in rev-vdW-DF2, with up to 0.3 μB on an atom, and the learned potentials that proposed its structures take no spin. In rev-vdW-DF2's tests of this slab with Cl, CO and an adatom, a finer k-mesh than the energies' moved an energy of adsorption by up to 0.005 eV (0.2%), and more held layers by 0.08 eV (3.8%), where the percentages are of those energies' mean size. The moments lie in the slab's held underside, and the calculated crystal has none. They vary by a few μB a cell with the method and the k-mesh, at little cost in energy. r²SCAN+rVV10 would make the clean slab a stronger magnet, and 10 meV an atom lower than without spin, but that state isn't used.", "method": "Plane-wave PAW DFT in our DFT code. rev-vdW-DF2 made the structures and vibrations, from starts that learned potentials proposed, and r²SCAN+rVV10, optB88-vdW and RPBE are single points on those structures. optB88-vdW is close kin to rev-vdW-DF2, so their agreement shows little, and RPBE has no dispersion, so it binds large fragments too weakly. A star marks what is adsorbed. Each fragment is alone in its cell on a clean face, where a film that grows is crowded and rough. Energies are electronic, with no zero-point energy unless they say so. The slab is Ti54Si36, with its lowest 48 atoms held, in a cell of 1.44 nm² by 25 Å, with a dipole correction. Its k-mesh is 2×2 shifted for structures and 3×3 shifted for energies, which are extrapolated from a Gaussian smearing of 0.2 eV. Each energy had a search for lower electronic states. rev-vdW-DF2's also tested for a magnet, and the other methods have spin only where it found one. Wavenumbers are with the slab held still, so by the reduced mass the stretch of a bond to one of its atoms is too low, by up to about half where that atom is much the lighter. Reactants and products are each at their lowest found, and apart, from runs that aren't among those timed here. Atoms count as bonded within 1.22 times the sum of their covalent radii plus 0.1 Å, and hollows of different stacking aren't told apart.", "search": "The learned potential PET-MAD began 18 scans and 40 guesses with the bonds half made, and refined the lowest, which it also tried at 24 other places. Another learned potential climbed from 32 copies of the lowest tops. DFT tried 3 of the lowest paths, and a lower one may exist. Moves between sites and conformers are taken to be faster than the step. One calculator jumped between all these structures, which is the likely cause of any warning on its trajectory's energy.", "known_errors": ["Against 15 barriers of small molecules on Ru, Rh, Ir and NiAl, derived from measurements (three are those of functionals that match molecular beams, one of them RPBE), the mean absolute error was 0.41 eV (46% of the mean size) in rev-vdW-DF2, 0.50 (55%) in r²SCAN+rVV10, 0.35 (39%) in optB88-vdW and 0.16 (18%) in RPBE. On average rev-vdW-DF2 put the 7 from the gas 0.56 eV (77%) too low, the 5 splittings on the surface 0.29 eV (31%) too low and the 3 recombinations 0.28 eV (22%) too high. In rev-vdW-DF2, 29 differences between them of over 0.2 eV (0.87 on average) were 58% off, and 86% had the right sign. So rev-vdW-DF2 missed our pass mark (0.2 eV and 25%, with differences under 50% off and 85% right in sign). RPBE met it. Trends between faces are barely tested. No measured case had a halogen, a precursor or a large ligand, or was on Mo or a silicide.", "A random 162 steps were searched again on PET-MAD alone, about three times as hard and from another seed. In rev-vdW-DF2 its top was over 0.1 eV lower (about 14% of a typical barrier) in 24, and that much higher in 11. Only 10 of the lower ones were converged saddles that lead to the products, and those were at most 0.5 eV lower.", "As a test of the program alone, VASP made r²SCAN+rVV10 single points on the same structures for 1099 steps of smaller fragments without spin. Its barriers differed from our DFT code's by a mean 0.004 eV (0.6% of their mean size), and by at most 0.03."], "outcome": "The top is a saddle that was converged on DFT's forces, with a negative curvature along its mode. DFT relaxations from its two sides gave the structures before and after it. Those could stop at 0.05 eV/Å, so either may be a shelf and no true minimum.", "top_above_the_reactants_eV": {"r²SCAN+rVV10": 1.27, "optB88-vdW": 0.95}, "reaction_energy_eV": {"rev-vdW-DF2": -0.9, "r²SCAN+rVV10": -0.85, "optB88-vdW": -0.89, "RPBE": -0.55, "range": "0.35 eV, 44% of their mean size (0.05 eV without RPBE)", "signs": "agree"}, "rates": {"about": "By transition-state theory, at kT/h over the highest in free energy of the top and the two sides, with no tunnelling, diffusion or count of equivalent paths. Where two fragments meet, a constant is per site, and is to be multiplied by both coverages. The adsorbate's atoms vibrate harmonically on a rigid slab, with imaginary modes and those under 50 cm⁻¹ raised to that, which understates the entropy of what is loosely bound.", "°C": [200, 300, 400], "forward": {"rev-vdW-DF2_zero_point_change_to_the_top_eV": -0.04, "rev-vdW-DF2_prefactor_over_the_top_at_300_°C_per_s": "2.0e+13", "log10_rate_constant_per_s": {"rev-vdW-DF2": [3.0, 4.8, 6.1], "r²SCAN+rVV10": [0.1, 2.5, 4.1], "optB88-vdW": [3.6, 5.3, 6.5], "RPBE": [3.0, 4.9, 6.1], "range": [3.5, 2.8, 2.4], "range_without_RPBE": [3.5, 2.8, 2.4]}}, "backward": {"rev-vdW-DF2_zero_point_change_to_the_top_eV": -0.01, "rev-vdW-DF2_prefactor_over_the_top_at_300_°C_per_s": "9.0e+13", "log10_rate_constant_per_s": {"rev-vdW-DF2": [-6.2, -2.6, -0.1], "r²SCAN+rVV10": [-8.5, -4.5, -1.8], "optB88-vdW": [-5.5, -2.1, 0.3], "RPBE": [-2.5, 0.4, 2.5], "range": [6.0, 4.9, 4.3], "range_without_RPBE": [3.0, 2.4, 2.1]}}}, "in_rev-vdW-DF2": {"apart": {"SiF3*": "Si to 3 Ti; F to 1 Ti (×2)", "F*": "F to 3 Ti", "SiF2*": "F to 1 Ti (×2); Si to 3 Ti"}, "along_the_path": {"before": {"eV_against_the_top_on_the_structures_mesh": -0.21, "parting_Si2–F4_Å": 1.82, "bonded": "Si to 1 Ti; F to 2 Ti"}, "top": {"eV_against_the_top_on_the_structures_mesh": 0.0, "parting_Si2–F4_Å": 2.37, "bonded": "Si to 1 Ti; F to 2 Ti"}, "after": {"eV_against_the_top_on_the_structures_mesh": -0.64, "parting_Si2–F4_Å": 3.46, "bonded": "Si to 1 Si and 1 Ti; F to 3 Ti"}}, "at_the_top": {"bonds_to_the_slab_Å": {"Si2–Ti(s)": [2.55], "F4–Ti(s)": [2.12, 2.12]}, "own_bonds_Å": {"F1–Si2": 1.61, "Si2–F3": 1.61}, "bader_charge_e": -0.8, "bader_charges_e": {"F1": -0.85, "Si2": 1.71, "F3": -0.85, "F4": -0.81}, "work_function_eV": {"clean": 4.54, "with_it": 4.75}, "d_band_centre_of_the_bonded_atoms_when_clean_eV": 0.95, "moment_of_the_cell_μB": {"clean": 2.07, "with_it": 3.6}, "largest_move_of_a_slab_atom_Å": 0.25, "wavenumbers_cm-1": "55i 8i 32 130 131 147 235 263 279 352 821 841", "structure_Å": "F1 0.00 0.00 3.37; Si2 1.24 -0.30 2.39; F3 2.47 0.01 3.37; F4 1.24 1.69 1.12; Ti(s) 1.24 -0.52 -0.16; Ti(s) -0.31 2.32 -0.18; Ti(s) 2.79 2.32 -0.18"}}, "doubts": ["Some of these results are doubtful; see the notes after them."], "notes_on_the_results": {"doubts": ["SiF3* has no spin in r²SCAN+rVV10, which would make the slab a stronger magnet. Its energy includes rev-vdW-DF2's change with spin less the clean slab's, of -0.02 eV.", "SiF3* had the program's warning on its electronic state: unconfirmed state.", "F* has no spin in r²SCAN+rVV10, which would make the slab a stronger magnet. Its energy includes rev-vdW-DF2's change with spin less the clean slab's, of -0.04 eV.", "F* had the program's warning on its electronic state: changed order, unconfirmed state.", "SiF2* has no spin in r²SCAN+rVV10, which would make the slab a stronger magnet. Its energy includes rev-vdW-DF2's change with spin less the clean slab's, of -0.01 eV.", "SiF2* had the program's warning on its electronic state: unconfirmed state.", "The top has no spin in r²SCAN+rVV10, which would make the slab a stronger magnet. Its energy includes rev-vdW-DF2's change with spin less the clean slab's, of -0.03 eV.", "The top had the program's warning on its electronic state: unconfirmed state."]}, "run_times": ["a search for a fragment's poses with the learned potential PET-MAD (94 atoms): 746 s on 16 vCPUs (AMD EPYC).", "a search for a step's saddles with the learned potential PET-MAD (94 atoms): 741 s on 16 vCPUs (Intel Xeon).", "rev-vdW-DF2 search for a saddle and its ends in our DFT code, with the learned potential PET-MAD choosing the steps, 2 runs (94 atoms): 1,638 to 5,845 s each on 16 vCPUs (AMD EPYC, Intel Xeon).", "rev-vdW-DF2 relaxation of a slab in our DFT code (90 atoms): 360 s on 16 vCPUs (AMD EPYC).", "rev-vdW-DF2 single point on a slab in our DFT code, with a search for lower electronic states, 5 runs (90 to 94 atoms): 38 to 9,352 s each on 16 vCPUs (AMD EPYC, Intel Xeon).", "r²SCAN+rVV10 single point on a slab in our DFT code, with a search for lower electronic states, 2 runs (90 to 94 atoms): 259 to 334 s each on 16 vCPUs (AMD EPYC, Intel Xeon).", "optB88-vdW single point on a slab in our DFT code, with a search for lower electronic states, 2 runs (90 to 94 atoms): 782 to 889 s each on 16 vCPUs (AMD EPYC, Intel Xeon).", "RPBE single point on a slab in our DFT code, with a search for lower electronic states, 2 runs (90 to 94 atoms): 556 to 1,175 s each on 16 vCPUs (AMD EPYC).", "searches for saddles and their ends with a learned potential, and not DFT (94 atoms): 25 s on one shared H100.", "rev-vdW-DF2 force constants of an adsorbate by finite differences in our DFT code (94 atoms): 729 s on 16 vCPUs (AMD EPYC)."]}